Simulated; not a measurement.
{"formula": "EuBrF", "space_group": "P4/nmm", "property": "Bader charges", "method": {"name": "r²SCAN, with Bader's analysis of the density", "program": "our DFT code", "known_error": "In our tests on over 100 crystals, our DFT code's and VASP's mean charges of an element differed by 0.01 e in the median, and by about 0.3 e at most, in perchlorates, where our DFT code's match a calculation with all the electrons."}, "notes": ["A Bader charge is not an oxidation state: in a salt it's usually smaller, and in an alloy it also counts how the atoms share the space.", "Our own script averages the atoms' charges, and gives any maximum of the density on a bond between two like atoms of a non-metal or metalloid to those atoms.", "The remaining notes are on the crystal's structure and ground state.", "r²SCAN can make the volume of a compound of divalent Eu 5% too small.", "r²SCAN puts europium's filled 4f states too high, so the real gap may be much wider than r²SCAN's.", "r²SCAN can choose the wrong magnetic order, or give one to a crystal that really has none."], "caution": "The crystal's structure or ground state is in some doubt; see the notes after the results.", "structure": {"origin_choice": 2, "cell": {"a": 4.186, "c": 7.367}, "sites": [["Eu", "2c", 0.25, 0.25, 0.189], ["Br", "2c", 0.25, 0.25, 0.649], ["F", "2a", 0.75, 0.25, 0]], "relaxed_in": "r²SCAN", "starting_structure": "a calculated one from the Alexandria database"}, "values": {"mean_charges_e": {"Eu": 1.63, "Br": -0.78, "F": -0.85}, "mean_basin_volumes_Å3": {"Eu": 18.9, "Br": 32.6, "F": 13.1}}, "ground_state": {"method": "r²SCAN", "program": "our DFT code", "energy_above_hull_meV_per_atom": 0, "magnetic_order": "ferromagnetic", "kind_of_order_is_decided_in_this_method": false}, "notes_on_the_results": {"notes": ["The remaining notes are on the crystal's structure and ground state.", "The magnetic order is undecided, since the lowest states are too close to rank with confidence.", "The gap depends on the order: in r²SCAN and on the same k-points, another state, with opposed spins and no net moment, has a gap that is 0.15 eV wider."]}, "run_times": {"this_property": ["Our DFT code, r²SCAN single point with Bader charges (6 atoms, 392 k-points, spin-polarised): 32 s on 4 vCPUs (Intel Xeon)."]}}